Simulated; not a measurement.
{"formula": "Hf2Fe3Si4", "space_group": "Cmce", "property": "orbital make-up of the electronic states", "method": {"name": "r²SCAN, with Löwdin's projections of the states", "program": "our DFT code", "known_error": "In our tests on 61 crystals, our DFT code and VASP agreed within 0.05 eV on a centre and 1 point on a share nine times in ten, but another choice of orbitals often changes a share by 10 to 60% of itself, and typically moves a centre by 0.1 eV, or by 0.3 for an early metal's d and 0.7 for a metal's p."}, "notes": ["Our DFT code projects the states on free atoms' orbitals, made orthogonal by Löwdin's method, and our own script averages over energy, so counts and shares are approximate.", "A shell's centre is the mean energy of the middle 80% of its filled states, over all its element's atoms, and its marks are the means around their 10% and 90% points. Its count includes its share of the bonds, so a formally empty shell has one too.", "Energies are from the Fermi level, and states are counted down to −12 eV, or −17 for Hf 5d and Si 3p. A shell may have gaps between its marks, so its centre is a mean and needn't be a level. Weight in a distant band can pull a mark far out, and the centre too.", "Densities of states are of both spins, and are converged to about 5%, except beside narrow peaks and in dips. Those at the Fermi level are averaged over about 0.1 eV, so beside a steep edge they take in its tail.", "The rest of the states lies in shells that aren't named, such as most elements' outer s, or in no orbital, as between the atoms. Most metals' empty p shells aren't projected on, so their neighbours' counts and shares take in part of that weight.", "These states are calculated without spin–orbit coupling, which would split Hf 5d.", "The remaining notes are on the crystal's structure and ground state.", "r²SCAN puts the magnetic metals Cr, Fe and Co too low in energy beside many of their compounds, so one that has been made can seem unstable, most of all where that element is among its competing phases.", "r²SCAN can give a metal moments that are too large, or that the real one lacks, and can choose the wrong order."], "structure": {"cell": {"a": 5.115, "b": 13.976, "c": 6.754}, "sites": [["Hf", "8f", 0, 0.1029, 0.3981], ["Fe", "4a", 0, 0, 0], ["Fe", "8e", 0.25, 0.2671, 0.25], ["Si", "8e", 0.25, 0.4368, 0.25], ["Si", "8f", 0, 0.1724, 0.02]], "relaxed_in": "r²SCAN", "starting_structure": "a calculated one from the Alexandria database"}, "values": {"filled_shells": {"Hf 5d": {"electrons_per_atom": 3.3, "centre_eV": -3.08, "lower_mark_eV": -7.7, "upper_mark_eV": -0.7}, "Fe 3d": {"electrons_per_atom": 7.0, "centre_eV": -2.31, "lower_mark_eV": -4.5, "upper_mark_eV": -0.8}, "Si 3p": {"electrons_per_atom": 2.9, "centre_eV": -4.35, "lower_mark_eV": -8.5, "upper_mark_eV": -1.4}}, "states_at_the_fermi_level_per_eV_per_atom": 0.4, "mean_states_per_eV_per_atom_in_ranges_from_the_fermi_level": {"−1.5 to 0 eV": 0.7, "−0.3 to 0 eV": 0.4, "0 to 0.3 eV": 0.52, "0 to 1.5 eV": 0.53}, "shares_at_the_fermi_level_percent": {"Fe 3d": 56, "Hf 5d": 24, "Si 3p": 12, "the rest": 8}, "states_at_the_fermi_level_per_eV_per_atom_of_its_element": {"Hf 5d": 0.42, "Fe 3d": 0.67, "Si 3p": 0.11}}, "ground_state": {"method": "r²SCAN", "program": "our DFT code", "energy_above_hull_meV_per_atom": 30, "magnetic_order": "ferromagnetic"}, "notes_on_the_results": {"notes": ["Within 1.5 eV of the Fermi level the density of states, per eV and atom and averaged over about 0.1 eV, is highest (0.99) at the lower end of that range. Within 1.5 eV of the Fermi level it is lowest (0.38) at −0.05 eV."]}, "run_times": {"this_property": ["Our DFT code, r²SCAN single point with density of states (18 atoms, 384 k-points, 1,960-point k-mesh for the density of states, spin-polarised): 4.2 min on 16 vCPUs (Intel Xeon)."]}}